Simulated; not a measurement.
{"formula": "Cs3Bi2ScS6", "space_group": "C2/m", "property": "refractive index and optical absorption", "method": {"name": "r²SCAN+rVV10 by independent particles, moved to HSE06's gap, without excitons, local fields, phonons or spin–orbit coupling", "program": "dft", "known_error": "In our tests on 54 crystals with direct gaps over 1.2 eV, it missed the refractive index measured below the gap by 3% on average, while Abbe numbers were about a quarter too high, and absorption near the edge was often only half the measured."}, "notes": ["If p, d or f levels of Bi form a band edge, spin–orbit coupling mixes them, which can brighten a weak or forbidden transition, though not one that parity forbids, and can shrink the spread between polarisations.", "The onsets share the error of HSE06's gap. In our tests on 56 compounds of Tl, Pb or Bi, HSE06 without spin–orbit coupling missed the measured gap by 0.5 eV on average, and was usually too wide.", "Coordinates of k are in the reciprocal axes of the conventional cell.", "The remaining notes are on the crystal's structure and ground state.", "Without spin–orbit coupling, the gap in r²SCAN+rVV10 of a compound of Pb, Bi or Po can be far wider than the real one, as it is in PbTe and Bi₂Te₃.", "With spin–orbit coupling a gap in r²SCAN+rVV10 is usually too narrow, so it needn't be nearer the real one than the gap without."], "caution": "Some of these results are doubtful; see the notes after them.", "structure": {"cell": {"a": 7.05, "b": 12.204, "c": 8.309, "beta": 106.43}, "sites": [["Cs", "2a", 0, 0, 0], ["Cs", "4g", 0, 0.3279, 0], ["Bi", "4h", 0, 0.1663, 0.5], ["Sc", "2d", 0, 0.5, 0.5], ["S", "4i", 0.2496, 0, 0.686], ["S", "8j", 0.2173, 0.3437, 0.6834]], "relaxed_in": "r²SCAN+rVV10", "starting_structure": "a calculated one from the Alexandria database"}, "values": {"refractive_index_at_long_wavelengths": 2.61, "electronic_permittivity": 6.79, "refractive_index_at_589_nm": 2.87, "refractive_index_at_589_nm_by_polarisation": {"perpendicular to the ab plane": 2.62, "along a": 2.98, "along b": 2.98}, "birefringence_at_long_wavelengths": 0.237, "birefringence_at_589_nm": 0.369, "abbe_number": null, "onset_of_direct_absorption_at_1_per_μm_eV": 3.0, "onset_above_band_gap_eV": 0.51, "onset_of_direct_absorption_at_10_per_μm_eV": 3.13, "direct_absorption_at_589_nm_per_μm": 0, "efficiency_of_an_ideal_solar_cell_0.5_μm_thick_by_direct_absorption_percent": 4.4}, "ground_state": {"method": "r²SCAN+rVV10", "program": "dft", "energy_above_hull_meV_per_atom": 3, "magnetic_order": "none"}, "notes_on_the_results": {"notes": ["Every transition is moved up by 0.36 eV, which makes the least direct gap 2.50 eV, as in HSE06. That is also its band gap, to within 0.02 eV.", "The transition across r²SCAN+rVV10's least direct gap, at the zone-boundary point k = (0, 0, 0.5), is forbidden or nearly so: its Kane energy 2|p|²/m is under 0.01 eV. The first transition at that point whose mean Kane energy is 1 eV or more lies 0.92 eV higher.", "Direct absorption that is under 1 per μm, but can still matter in a thick piece, begins at the least direct gap of 2.50 eV.", "Some polarisation reaches 1 per μm at 2.94 eV, and at 3.09 eV all of them do, a spread of 0.15 eV. The first polarisation lies along a and the last at 27° from c, 81° apart.", "Up to 9 eV, the mean ε₂, smoothed by 0.1 eV, has peaks of 8.2 at 3.4 eV and 12 at 4.5 eV.", "The mean index rises by 0.2658 from 656 to 486 nm, for an Abbe number of 7.0, which doesn't count, since the crystal absorbs at or near those wavelengths.", "Sunlight (AM1.5G) offers 6.4 mA/cm² above the band gap of 2.49 eV, of which a film 500 nm thick on a mirror, with no reflection at its front, absorbs 2.2. With only the radiative loss of a perfect absorber with that gap, a film's efficiency would be 4.4%.", "Spin–orbit coupling, which is left out, narrows the least direct gap by 0.53 eV, and may move the onsets by as much. The absorption at 589 nm could then be much stronger. A solar cell's efficiency could be far from this one."]}, "run_times": {"this_property": ["HSE06 single point with band energies (12 atoms, 30 k-points, bands at 6 k-points): 47 s on 16 vCPUs (Intel Xeon).", "r²SCAN+rVV10 single point with independent-particle optics (12 atoms, 48 k-points, 118 bands, k·p interpolation between the k-points): 3.2 min on 4 vCPUs (Intel Xeon).", "r²SCAN+rVV10 single point with independent-particle optics (12 atoms, 48 k-points, 1 k-point for the optics, 28 empty bands): 74 s on 4 vCPUs (Intel Xeon).", "Together these used 30 vCPU-minutes."]}}